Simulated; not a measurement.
{"formula": "ZrS2Br2", "space_group": "P-1", "property": "band gap", "method": {"name": "HSE06, without phonons or spin–orbit coupling, but for the values that name the coupling", "program": "dft", "known_error": "In our tests on 150 semiconductors to which it gave 1 to 4 eV, HSE06 missed the measured gap by 0.3 eV on average, and was up to about 1 eV too narrow in ionic ones."}, "notes": ["HSE06's band edges were sought on its k-mesh, at points where the ground state's bands lie at or near their edges, and where its own levels pointed to a narrower gap. So a place that symmetry doesn't fix is usually taken from those bands, and is only rough.", "Coordinates of k are in the reciprocal axes of the conventional cell."], "structure": {"cell": {"a": 6.745, "b": 6.908, "c": 7.214, "alpha": 66.9, "beta": 68, "gamma": 60.88}, "sites": [["Zr", "2i", 0.139, 0.2185, 0.0018], ["S", "2i", 0.0591, 0.585, 0.692], ["S", "2i", 0.2375, 0.4656, 0.1198], ["Br", "2i", 0.182, 0.9836, 0.7539], ["Br", "2i", 0.4084, 0.8406, 0.2458]], "relaxed_in": "r²SCAN+rVV10", "starting_structure": "a calculated one from the Open Quantum Materials Database"}, "values": {"band_gap_eV": 2.26, "gap_type": "indirect", "valence_top_at": "near k = (0.42, 0.2, −0.28)", "conduction_bottom_at": "near k = (0.22, 0.17, −0.03)", "least_direct_gap_eV": 2.32, "least_direct_gap_at": "near k = (0.43, 0.26, −0.17)", "band_gap_with_spin_orbit_eV": 2.26}, "ground_state": {"method": "r²SCAN+rVV10", "program": "dft", "energy_above_hull_meV_per_atom": 0, "band_gap_eV": 1.62, "magnetic_order": "none"}, "notes_on_the_results": {"notes": ["Spin–orbit coupling doesn't change the gap in r²SCAN on this structure, and so is taken not to change HSE06's."]}, "run_times": {"this_property": ["HSE06 single point with band energies (10 atoms, 48 k-points, bands at 7 k-points): 10 s on 16 vCPUs (AMD EPYC).", "r²SCAN single point (10 atoms, 48 k-points): 13 s on 4 vCPUs (Intel Xeon).", "r²SCAN single point (10 atoms, 180 k-points): 11 s on 16 vCPUs (Intel Xeon).", "r²SCAN single point with band energies (10 atoms, 48 k-points, bands at 156 k-points): 13 s on 16 vCPUs (Intel Xeon).", "r²SCAN single point with band energies, 3 runs (10 atoms, 48 k-points): from 17 s (bands at 30 k-points) to 23 s (bands at 45 k-points) on 4 vCPUs (Intel Xeon), summing to 57 s.", "r²SCAN+SOC single point with band energies (10 atoms, 48 k-points, with a search for the band edges over many further k-points): 9 s on 16 vCPUs (Intel Xeon).", "Together these used 16 vCPU-minutes.", "Of these, the runs added for a study of the band edges with spin–orbit coupling (methods run: r²SCAN, r²SCAN+SOC) used 13 vCPU-minutes.", "A calculation may also rest on runs that weren't added for it."]}}